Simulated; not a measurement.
{"formula": "CdGa2S4", "space_group": "I-4", "property": "the gap and the moments in a hybrid functional", "method": {"name": "a hybrid functional, starting from the crystal as relaxed in r²SCAN", "program": "dft", "settings": {"hybrid": "PBE0"}, "run_in": "PBE0", "as_run": ["The DFT code calculated the crystal as relaxed in r²SCAN, with no atom moved, in PBE0, which has 25% exact exchange at every range, with the rest of exchange and correlation from PBE."], "in_general": "Bands and any moments are made self-consistent in the hybrid from the ground state's magnetic order, with atoms held and without spin–orbit coupling. The less a crystal screens, the more exact exchange it needs. In our tests against 125 nonmagnetic solids' measured gaps, HSE06 was mostly nearer where PBE0 gave under 5 eV, which averaged 0.5 too wide. PBE0 was nearer above. Beyond 6.5 eV both fell short. The DFT code gives the levels and the moments, and our own scripts find the band edges among them."}, "notes": ["The DFT code calculated the crystal as relaxed in r²SCAN, with no atom moved, in PBE0, which has 25% exact exchange at every range, with the rest of exchange and correlation from PBE."], "values": {"band_gap_by_PBE0_in_eV": 3.97}, "structure": {"cell": {"a": 5.6, "c": 10.198}, "sites": [["Cd", "2a", 0, 0, 0], ["Ga", "2b", 0, 0, 0.5], ["Ga", "2c", 0, 0.5, 0.25], ["S", "8g", 0.2332, 0.2271, 0.6354]], "relaxed_in": "r²SCAN", "starting_structure": "a measured one from the Crystallography Open Database"}, "notes_on_the_results": {"notes": ["Band gap (PBE0): 3.97 eV, direct, at Γ. r²SCAN's own gap is 2.73 eV, and direct."]}, "run_times": {"this_calculation": ["PBE0 single point with band energies (7 atoms, 4×4×4 k-mesh, bands at 2 k-points): 20 s on 16 vCPUs (AMD EPYC)."]}}